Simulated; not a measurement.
{"formula": "Cr4SbSe8", "space_group": "R-3m", "property": "magnetocrystalline anisotropy and orbital moments", "method": {"name": "r²SCAN with spin–orbit coupling, in the projected form, by second variation, summed by tetrahedra, without the spins' canting", "program": "dft", "known_error": "On 20 ferromagnetic metals in our tests, given their measured structures and orders, it had the measured easy direction for 16 and the anisotropy constant within a factor of two for 10, but another order can reverse its sign. r²SCAN has no unique form for spins that can tilt. On 60 random magnets with small cells, in the DFT code but with smearing, older PAW data and coarser k-meshes, the spin–orbit part in its multicollinear form, which we trust less, differed from the projected form's by a median of 21%, and had the other sign for 6."}, "notes": ["These values belong to the calculated collinear order, which may well not be the real one, and another order would have others.", "The anisotropy is for 0 K, and includes the dipolar energy. We haven't tested the orbital moments against measurements.", "An element's sites are numbered as they come in the structure.", "The remaining notes are on the crystal's structure and ground state.", "Without a U, r²SCAN can turn an insulating sulfide or selenide with moments into a metal, as r²SCAN did GaV₄S₈ in our tests, though most such metals had no gap in HSE06 either.", "r²SCAN can give a metal moments that are too large, or that the real one lacks, and can choose the wrong order."], "structure": {"cell": {"a": 7.274, "c": 19.778}, "sites": [["Cr", "3a", 0, 0, 0], ["Cr", "9e", 0.5, 0, 0], ["Sb", "3b", 0, 0, 0.5], ["Se", "6c", 0, 0, 0.2609], ["Se", "18h", 0.1658, 0.8342, 0.5945]], "relaxed_in": "r²SCAN", "starting_structure": "a calculated one from the Alexandria database"}, "values": {"anisotropy_constant_MJ_per_m3": -2.45, "anisotropy_energy_meV_per_magnetic_atom": -1.2, "easy_plane_at_right_angles_to": "c", "direction_is_clear_of_the_k_point_error": true, "field_that_turns_it_out_of_the_plane_T": 14, "spin_magnetisation_T": 0.43, "orbital_moments_μB": {"spins along c": {"Cr1": -0.003, "Cr2": -0.01, "Sb": -0.007, "Se1": 0.032, "Se2": 0.012}, "spins along a": {"Cr1": -0.007, "Cr2": -0.008, "Sb": -0.015, "Se1": 0.039, "Se2": 0.014}}}, "ground_state": {"method": "r²SCAN", "program": "dft", "energy_above_hull_meV_per_atom": 72, "magnetic_order": "ferromagnetic"}, "notes_on_the_results": {"notes": ["Spin–orbit coupling is added to the collinear state by second variation. In r²SCAN the spin moments within atomic spheres are Cr1 3.10, Cr2 2.86, Sb 0.04, Se1 −0.22, Se2 −0.15 μB.", "The spins lie in the plane at right angles to c. Along c they cost 1.15 meV per magnetic atom more, so K = −2.45 MJ/m³, to within about 0.09 from the k-points and how they are summed.", "In meV per magnetic atom, the energy along a less that along c is made of −1.02 from spin–orbit coupling in second variation with smearing, −0.09 from removing the smearing and −0.05 from the dipolar fields between the atoms (without a sample's shape). Half the change in each element's spin–orbit energy is Cr +0.01, Sb −0.04, Se −0.59. That splits what two elements cause together equally between them, and would add up to the first part if second order were exact. Here the shares add up to −0.62, which is far from it, so they are at best a rough guide to which element causes the anisotropy.", "Orbital moments are means over a site's atoms, projected on orthogonalised (Löwdin) atomic orbitals, in second variation, and positive where parallel to the atom's spin.", "As a magnet it has no easy axis, and so no magnetic hardness.", "The dipolar part is summed over the spin density of the run without spin–orbit coupling. It leaves out each atom's field on itself, taking an atom to be all the points that lie nearest to it.", "In its projected form, r²SCAN sees the spin density only along the direction that is being tested, so a tilt of the spins away from that direction has no exchange field. Symmetry lets the spins cant when they lie along some of these directions. The projected form leaves out the energy of that canting, which can exceed the whole anisotropy, and reverse its sign.", "The finest k-mesh has 3,375 points. The directions' energies are summed on it by tetrahedra, which have no smearing but converge more slowly with the k-mesh. The density, the spin and orbital moments and the elements' shares have a Gaussian smearing of 0.1 eV. The PAW data and the cutoff, of 528 eV, are the defaults of the DFT code."]}, "run_times": {"this_property": ["r²SCAN single point (13 atoms, 5×5×5 k-mesh, spin-polarised): 40 s on 4 vCPUs (Intel Xeon).", "NumPy and SciPy, dipolar sum over the spin density: 17 s on 4 vCPUs (Intel Xeon).", "r²SCAN single point with force-theorem magnetic anisotropy, continued from the converged state, 2 runs (13 atoms, 5×5×5 k-mesh, spin-polarised): 6.5 min (10×10×10 k-mesh for the non-self-consistent bands) and 13 min (15×15×15 k-mesh for the non-self-consistent bands) on 4 vCPUs (Intel Xeon).", "Together these used 83 vCPU-minutes."]}}